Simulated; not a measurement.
{"formula": "BaCu2O2", "space_group": "I4_1/amd", "property": "point defect", "of": {"defect": "interstitial O"}, "method": {"name": "HSE06 supercell at one k-point, with the atoms held where r²SCAN left them after a search in PBEsol, and corrected for its size", "program": "VASP 6.6.1, with our DFT code for the band gap and the permittivities, and pydefect 0.10.1 for the correction", "known_error": "This sort of defect wasn't checked systematically, but donors' levels deeper than 0.1 eV were 0.3 eV from measured ones on average, and anion vacancies' 0.5 eV."}, "notes": ["Charges from 0 to −2 were calculated, in a supercell of 50 atoms whose images lie 10.0 Å apart. There, at one mean-value k-point, away from Γ, VASP relaxed ten defect structures with PBEsol, and then, with r²SCAN, the best at each charge that the defect held. A relaxation stops, often at its first step in the second functional, once it is predicted to gain under 4 meV more in the first or 8 meV in the second, and that gain is counted. One that runs out of steps may have up to 50 meV left. The size correction (after Kumagai and Oba) uses a static permittivity of 11.0 to 16.5 by axis.", "Each charge's spin was chosen in PBEsol, at a k-point that splits degenerate levels, so a higher one may be the true one. Only its likeliest places were calculated, so a lower one may have been missed. Only the nearest neighbours are listed, so longer bonds may be left out.", "The remaining notes are on the crystal's structure and ground state.", "r²SCAN puts Cu's and Ag's filled d levels too high, so such a compound's gap is typically 0.8 to 1.5 eV too narrow, and can close."], "caution": "Some of these results are doubtful; see the notes after them.", "structure": {"origin_choice": 2, "cell": {"a": 5.729, "c": 10.033}, "sites": [["Ba", "4a", 0, 0.75, 0.125], ["Cu", "8d", 0, 0, 0.5], ["O", "8e", 0, 0.25, 0.1372]], "relaxed_in": "r²SCAN", "starting_structure": "a measured one from the Crystallography Open Database"}, "values": {"host_band_gap_eV": 2.58, "stable_charges": [0, -1, -2], "further_charges_may_be_stable": true, "transition_levels": [{"charges": "0/-1", "above_valence_band_eV": 0.82, "below_conduction_band_eV": 1.76}, {"charges": "-1/-2", "above_valence_band_eV": 2.07, "below_conduction_band_eV": 0.51}]}, "ground_state": {"method": "r²SCAN", "program": "our DFT code", "energy_above_hull_meV_per_atom": 0, "magnetic_order": "none"}, "notes_on_the_results": {"notes": ["VASP then ran HSE06 on four of the defect's structures and on the perfect cell, with the atoms held. Those are the states that were stable in r²SCAN or might become so, and the hybrid hasn't tested any other charge. The valence-band top is the perfect cell's highest level, moved by r²SCAN's step from its k-point to the true top, and the gap of 2.6 eV is HSE06's by our DFT code.", "As the Fermi level rises through the gap, the defect's charge goes from 0 to −1, then −2. (0/−1) lies 0.82 eV above the valence-band top and 1.76 eV below the conduction-band bottom. (−1/−2) lies 2.07 eV above the valence-band top and 0.51 eV below the conduction-band bottom. No positive state was found to be stable in the gap.", "Counting from the valence-band top, the study from r²SCAN's energies, in the same gap, has (0/−1) at 1.43 eV; (−1/−2) at 2.26 eV.", "At a charge of −2, it has 2 Cu at 2.05 Å and 3 Ba at 2.38 to 2.78 Å, and 2 O atoms have moved 0.7 to 0.8 Å away from it. At a charge of −1, with one unpaired electron and 68% of the atoms' spin on one Cu and one O, it has 2 Cu at 1.91 to 1.99 Å and 2 Ba at 2.47 to 2.79 Å, and 2 O atoms have moved 0.6 to 0.7 Å away from it. At a charge of 0, it has 2 Cu at 1.87 Å and 1 Ba at 2.62 Å.", "No run was made at a positive charge, since the search stops where PBEsol shows no level of the defect's own for more holes, so such a state isn't ruled out.", "HSE06 often makes so wide a gap too narrow, by a few tenths of an eV or, in the widest, by over 2 eV, so levels may lie further from one edge or both than is given, and one just inside the true gap may be missed."]}, "run_times": {"this_property": ["Our DFT code, r²SCAN single point (10 atoms, 75 k-points): 9 s on 4 vCPUs (Intel Xeon Platinum 8259CL).", "Our DFT code, HSE06 single point (10 atoms, 75 k-points): 19 s on 16 vCPUs (AMD EPYC).", "Our DFT code, r²SCAN single point with band energies (10 atoms, 5×5×5 k-mesh, bands at 4 k-points): 8 s on 4 vCPUs (AMD EPYC).", "Our DFT code, r²SCAN DFPT Γ-point phonons, permittivity and Born charges with their ground state (10 atoms, 5×5×5 k-mesh, 5×5×5 k-mesh for the density and further k-points of its own for the field's response): 31 s on 16 vCPUs (AMD EPYC).", "pydefect, finite-size charge corrections, 14 runs: 2 to 3 s each on 4 vCPUs (AMD EPYC), summing to 32 s.", "Its runs, timed or not, include those on the perfect crystal, and the semilocal search for the defect's structures."]}}